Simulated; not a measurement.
{"fragment": "OH", "formula": "HO", "face": "ScSi(010)", "about": "Part of a network of reactions for the thermal atomic layer deposition of ScSi on itself. The slab was cut from the crystal at rev-vdW-DF2's lattice (a = 3.975, b = 9.870, c = 3.658 Å), and is 7.6 Å thick, with its lowest 50% of atoms held and Sc and Si outermost. In rev-vdW-DF2 it had the lowest surface energy of 26 endings of 9 low-index faces that aren't polar, each in its smallest cell, at chemical potentials midway between those of the film's equilibria with its two neighbouring solids. In rev-vdW-DF2's tests of this slab with Cl, CO and an adatom, a finer k-mesh than the energies' moved an energy of adsorption by up to 0.01 eV (0.6%), a wider cell (where the site was the same) by 0.007 eV (0.3%), and more held layers by 0.02 eV (1.1%), where the percentages are of those energies' mean size. Its low work function can bring the program's warning of density in the vacuum, but 7.5 Å more vacuum moved the energies of HN(CH₃)₂, CH₃ and Br by at most 0.001 eV (0.1% of their binding).", "method": "Plane-wave PAW DFT. rev-vdW-DF2 made the structures and vibrations, from starts that learned potentials proposed, and r²SCAN+rVV10, optB88-vdW and RPBE are single points on those structures. optB88-vdW is close kin to rev-vdW-DF2, so their agreement shows little, and RPBE has no dispersion, so it binds large fragments too weakly. A star marks what is adsorbed. Each fragment is alone in its cell on a clean face, where a film that grows is crowded and rough. Energies are electronic, with no zero-point energy unless they say so. The slab is Sc32Si32, with its lowest 32 atoms held, in a cell of 1.16 nm² by 25 Å, with a dipole correction. Its k-mesh is 2×2 shifted for structures and 3×3 for energies, which are extrapolated from a Gaussian smearing of 0.2 eV. Each energy had a search for lower electronic states. rev-vdW-DF2's also tested for a magnet, and the other methods have spin only where it found one. Free molecules and solids were relaxed in rev-vdW-DF2 too, in cells and meshes of their own, and each method has one cutoff for them and the slab. Atoms count as bonded within 1.22 times the sum of their covalent radii plus 0.1 Å, and hollows of different stacking aren't told apart. Wavenumbers are with the slab held still, so by the reduced mass the stretch of a bond to one of its atoms is too low, by up to about half where that atom is much the lighter.", "search": "The learned potential PET-MAD relaxed 32 starts, which were made by docking it at random sites. It then tried 16 changes to the lowest. Another learned potential relaxed 48 more starts. DFT relaxed 3 of the proposed structures.", "known_errors": ["Against 9 binding energies of H, O and small molecules on Ru, Rh and Ir, derived from measurements, the mean absolute error was 0.33 eV (29% of the mean size) in rev-vdW-DF2, 0.49 (43%) in r²SCAN+rVV10, 0.33 (29%) in optB88-vdW and 0.29 (25%) in RPBE. In rev-vdW-DF2, all of them were too strong. RPBE's error is mostly that of NH₃ and two alkanes, which it binds too weakly or not at all. In rev-vdW-DF2, 7 differences between them of over 0.2 eV (0.61 on average) were 25% off, and 100% had the right sign. So rev-vdW-DF2 missed our pass mark (0.2 eV and 25%, with differences under 50% off and 85% right in sign). Trends between faces are barely tested. No measured case had a halogen, a precursor or a large ligand, or was on Mo or a compound.", "A random 75 early fragments were searched again, about three times as hard and from another seed. In rev-vdW-DF2 that found a state over 0.1 eV lower (3% of a mean formation energy) in 6 of them, by at most 0.8 eV. The larger ones among them had had about 50 to 65 starts on PET-MAD, where later ones have 112."], "formation_energy_eV": {"reaction": "H2O(g) → OH* + 0.5 H2(g)", "rev-vdW-DF2": -1.81, "r²SCAN+rVV10": -1.89, "optB88-vdW": -1.93, "RPBE": -1.49, "range": "0.44 eV, 25% of their mean size (0.12 eV without RPBE)", "signs": "agree"}, "in_rev-vdW-DF2": {"bonded": "O to 2 Sc", "bonds_to_the_slab_Å": {"O1–Sc(s)": [2.18, 2.18]}, "own_bonds_Å": {"O1–H2": 0.98}, "bader_charge_e": -0.75, "bader_charges_e": {"O1": -1.26, "H2": 0.51}, "work_function_eV": {"clean": 2.93, "with_it": 3.04}, "d_band_centre_of_the_bonded_atoms_when_clean_eV": 1.38, "largest_move_of_a_slab_atom_Å": 0.3, "wavenumbers_cm-1": "171 228 358 495 718 3614", "poses_and_their_eV_above_it_on_the_structures_mesh": [["O to 2 Sc", 0.0], ["O to 1 Sc", 0.21], ["O to 2 Sc", 0.47]], "structure_Å": "O1 0.00 0.00 1.66; H2 -0.62 0.58 2.14; Sc(s) -1.05 -1.20 0.18; Sc(s) 1.11 1.15 0.19"}, "run_times": ["a search for a fragment's poses with the learned potential PET-MAD (66 atoms): 65 s on 16 vCPUs (Intel Xeon).", "relaxations with a learned potential, and not DFT (66 atoms): 12 s on one shared H100.", "rev-vdW-DF2 relaxation of a slab, 4 runs (64 to 66 atoms): 34 to 66 s each on 16 vCPUs (AMD EPYC, Intel Xeon).", "rev-vdW-DF2 single point on a slab, with a search for lower electronic states, 3 runs (64 to 66 atoms): 26 to 460 s each on 16 vCPUs (AMD EPYC, Intel Xeon).", "r²SCAN+rVV10 single point on a slab, with a search for lower electronic states, 2 runs (64 to 66 atoms): 99 to 160 s each on 16 vCPUs (AMD EPYC, Intel Xeon).", "optB88-vdW single point on a slab, with a search for lower electronic states, 2 runs (64 to 66 atoms): 34 to 39 s each on 16 vCPUs (AMD EPYC).", "RPBE single point on a slab, with a search for lower electronic states, 2 runs (64 to 66 atoms): 48 to 106 s each on 16 vCPUs (Intel Xeon).", "rev-vdW-DF2 force constants of an adsorbate by finite differences in the DFT code (66 atoms): 241 s on 16 vCPUs (Intel Xeon)."]}